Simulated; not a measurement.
{"formula": "ICl3", "space_group": "P2_1/c", "property": "point defect", "of": {"defect": "F on Cl's site", "site": ["Cl", "4e", 0.2517, 0.7474, 0.3042]}, "method": {"name": "r²SCAN+rVV10 supercell at one k-point, searched from several starting structures in PBEsol, corrected for its size, and set against HSE06's band edges", "program": "VASP 6.6.1, with our DFT code for the band edges and the permittivity, and pydefect 0.10.1 for the correction"}, "notes": ["Charges from +2 to −2 were calculated, in a supercell of 48 atoms whose images lie 10.5 Å apart. There, at one mean-value k-point, away from Γ, VASP relaxed 18 defect structures with PBEsol, and then, with r²SCAN+rVV10, the best at each charge that the defect held. A relaxation stops, often at its first step in the second functional, once it is predicted to gain under 4 meV more in the first or 8 meV in the second, and that gain is counted. One that runs out of steps may have up to 50 meV left. The size correction (after Kumagai and Oba) uses a static permittivity of 4.5 to 11.6 by axis. Of three sites it is on the one that is lowest at a charge of 0, by 0.03 and 0.04 eV in PBEsol. Its other charges were started only there, and on another site its levels may differ.", "An electron that might trap itself beside it wasn't sought. Only the nearest neighbours are listed, so longer bonds may be left out.", "The remaining notes are on the crystal's structure and ground state.", "The gap of a halide in r²SCAN+rVV10 is typically 25 to 35% too narrow, by our tests."], "caution": "Some of these results are doubtful; see the notes after them.", "values": {"stable_charges": null, "transition_levels": null, "formation_energy_with_fermi_level_at_valence_band_top_eV": null, "formation_energy_with_fermi_level_in_mid_gap_eV": null}, "structure": {"cell": {"a": 5.685, "b": 12.338, "c": 7.247, "beta": 108.73}, "sites": [["I", "4e", 0.0509, 0.1597, 0.0186], ["Cl", "4e", 0.2517, 0.7474, 0.3042], ["Cl", "4e", 0.2936, 0.0775, 0.3212], ["Cl", "4e", 0.2935, 0.0869, 0.8313]], "relaxed_in": "r²SCAN+rVV10", "starting_structure": "a guess, made by putting other elements into another crystal's structure, and relaxing or resizing it with learned potentials"}, "ground_state": {"method": "r²SCAN+rVV10", "program": "our DFT code", "energy_above_hull_meV_per_atom": 0, "magnetic_order": "none"}, "notes_on_the_results": {"notes": ["The band edges are HSE06's, by our DFT code, 2.9 eV apart. Aligned by the mean electrostatic potential, HSE06's valence-band top lies 0.50 eV below r²SCAN+rVV10's, and its conduction-band bottom 0.27 eV above r²SCAN+rVV10's, whose gap is 2.12 eV with the supercell's settings. These values leave out spin–orbit coupling, which narrows the ground state's gap by 0.02 eV. Unless it is said below, a deep level stays put while those edges move, so its depth changes by that edge's shift.", "The defect's levels aren't settled, since at a charge of +2 the whole cell rearranged. Started from the same rearrangement, the perfect supercell gains nothing that matters in PBEsol, so the rearrangement is the defect's own, and reaches too far for this cell.", "The study goes on without counting those runs of the defect, so none of the numbers below is settled. That leaves no calculated state at a charge of +2, though one there may be stable. It may lie far lower, so any formation energy below may be far too high, and any charge beyond those that were calculated is a guess. As the Fermi level rises through the gap, the defect's charge goes from +1 to 0, then −2. (+1/0) lies 0.43 eV above the valence-band top and 2.46 eV below the conduction-band bottom: its hole traps itself on and around one I (one with 3 Cl and 1 F neighbours). That comes from the closed shell's own orbital, counted from the band edge, which avoids the self-interaction that spreads such a carrier. This level moves with that edge, so HSE06's shift is no part of its depth. This study doesn't try the perfect crystal, which may trap a hole as deeply by itself. (0/−2) lies 2.28 eV above the valence-band top and 0.61 eV below the conduction-band bottom. It takes more than one electron at once (negative U), and there the charge −1 lies 0.20 eV higher.", "At a charge of 0, it has 2 I at 2.27 Å, where Cl had 2 I at 2.68 Å, and lies 0.5 Å off the site. At a charge of −2, it has 2 I at 2.25 to 2.29 Å, where Cl had 2 I at 2.68 Å, and lies 0.6 Å off the site, and two Cl have formed a bond of 2.21 Å. At a charge of +1 the defect has the trapped hole. 42% of its orbital is on one I, with 45% in all on three Cl and 8% on one F nearby. The I's bond to F, of 2.26 Å, shortens by 0.20 Å, and its 3 bonds to Cl, of 2.37 to 2.69 Å, shorten by between 0.01 and 0.16 Å. The I moves 0.32 Å relative to those neighbours. Another bond of 2.67 Å, between one Cl and one I, lengthens by 0.19 Å.", "Formation energy, not settled: 0.40 eV with the Fermi level in mid-gap (−0.03 eV at the valence-band top and −0.82 eV at the conduction-band bottom), with chemical potentials, counted from the elements at 0 K, of −1.86 eV for F and −0.12 eV for Cl, in equilibrium with I₂ gas at 1000 K and 1 bar and solid IF₅ from the Materials Project. By these energies the crystal can't form from Cl₂ and I₂ at 1000 K and 1 bar (−1.20 eV for Cl and −1.06 eV for I), so the growth that needs the least of those gases is taken, whether or not it is the best. Where the energy is below zero, the defect would form until it had moved the Fermi level.", "At a charge of −2 the defect can capture a hole from the valence-band top, which frees 2.08 eV. Its luminescence isn't settled, since its levels aren't, so these numbers are only for information. The atoms then move, by 6.0 amu^½ Å in mass-weighted distance, and give 0.43 eV to phonons, so the emission peaks at 1.65 eV. Of that relaxation, 0.07 eV is the correction for the cell's size, mostly for the ions' polarisation beyond it. The motion and its forces are only those within the cell. By the forces that set off that motion, the phonons' mean energy is 15 meV, and so the Huang–Rhys factor is 28. That makes the band 0.19 eV wide at half its height in the cold, and 0.36 eV at 300 K. The two states' parabolas cross 1.6 eV up, which is the classical barrier to capture without light. Any error in HSE06's gap passes into these energies. This capture is at the level (−1/−2), 2.08 eV above the valence-band top and 0.81 eV below the conduction-band bottom. That isn't among the levels above, since the state at a charge of −1 misses being stable by 0.20 eV where it comes nearest. In that state, with one unpaired electron and 62% of the atoms' spin on two I, it has 2 I at 2.27 Å, where Cl had 2 I at 2.68 Å, and lies 0.6 Å off the site.", "At a charge of +2 and −2 at least one starting structure didn't settle, or rearranged the whole cell, and is left out.", "These further numbers aren't settled. A state at a charge of +2 isn't counted, since the whole cell rearranged. If it is counted, then by r²SCAN+rVV10's own states, at +2, 0, −1 and −2, without the trapped one, (+2/0) lies 0.05 eV above the valence-band top."], "on_the_method": {"known_error": "This sort of defect wasn't checked systematically, but donors' levels deeper than 0.1 eV were 0.4 eV from measured ones on average, and anion vacancies' 0.6 eV; formation energies were 0.5 eV off for Schottky and Frenkel pairs, nearly all in halides, and a like calculation of neutral oxygen vacancies was 0.8 eV off."}}, "run_times": {"this_property": ["Our DFT code, r²SCAN single point (16 atoms, 24 k-points): 18 s on 4 vCPUs (Intel Xeon).", "Our DFT code, r²SCAN single point (16 atoms, 90 k-points): 13 s on 16 vCPUs (Intel Xeon).", "Our DFT code, r²SCAN single point with band energies, 4 runs (16 atoms, 24 k-points): from 7 s (bands at 42 k-points) to 12 s (bands at 72 k-points) on 16 vCPUs (Intel Xeon), summing to 37 s.", "Our DFT code, r²SCAN single point with band energies, 3 runs (16 atoms): from 28 s to 29 s (both of those: 24 k-points, bands at 15 k-points) on 4 vCPUs (Intel Xeon), summing to 85 s.", "Our DFT code, HSE06 single point with band energies (16 atoms, 24 k-points, bands at 4 k-points): 95 s on 32 vCPUs (Intel Xeon).", "Our DFT code, r²SCAN DFPT Γ-point phonons, permittivity and Born charges with their ground state (16 atoms, 40 k-points, further k-points of its own for the field's response): 80 s on 16 vCPUs (Intel Xeon).", "pydefect, finite-size charge corrections, 22 runs: 2 to 6 s each on 4 vCPUs (AMD EPYC), summing to 57 s.", "Its runs, timed or not, include those on the perfect crystal, and any on an element, but not those behind its hull of competing phases."]}}